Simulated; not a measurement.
{"formula": "Zr2GaAl3", "space_group": "R-3m", "property": "relaxed structure and formation energy", "method": {"name": "r²SCAN", "program": "dft", "known_error": "On alloys and other crystals with few anions or none in our tests, it missed measured formation enthalpies by 0.05 eV per atom and volumes by 1.5% on average. Its competing phases and elements may have used any of our builds. Put on one zero, their energies agreed within 0.13 meV per atom in nine of ten, but about one magnetic run in fifty ended in another state."}, "notes": ["A learned potential took the relaxation's first steps, and DFT finished it. No distortion of lower symmetry was looked for, except any that an order of spins or orbitals brings, so the crystal may be unstable against one.", "The hull is built from a list of measured and predicted phases of these elements, in the same method. Most of those were relaxed by a learned potential and then loosely by DFT, which in a few left the potential's cell as it was.", "In our tests the cohesive energies of 22 transition metals missed by 0.4 eV per atom on average, and a compound carries its elements' errors in proportion.", "The formation energy is relative to ω-Zr (lower in r²SCAN than its usual form), α-Ga and fcc Al.", "Our list of phases has no other structure of this formula, so none was compared."], "caution": "Some of these results are doubtful; see the notes after them.", "structure": {"cell": {"a": 5.292, "c": 12.879}, "sites": [["Zr", "6c", 0, 0, 0.3761], ["Ga", "3a", 0, 0, 0], ["Al", "9d", 0.5, 0, 0.5]], "relaxed_in": "r²SCAN", "before_relaxation": {"source": "a calculated one from the Alexandria database", "space_group": "R-3m", "cell": {"a": 5.313, "c": 12.948}, "sites": [["Zr", "6c", 0, 0, 0.3765], ["Ga", "3a", 0, 0, 0], ["Al", "9d", 0.5, 0, 0.5]]}}, "values": {"formation_energy_eV_per_atom": -0.611, "energy_above_hull_meV_per_atom": 12, "cohesive_energy_eV_per_atom": 4.78, "band_gap_eV": 0.0, "states_at_fermi_level_per_eV_per_atom": 0.2, "unenhanced_sommerfeld_coefficient_mJ_per_K2_per_mol_of_atoms": 0.48, "density_g_per_cm3": 5.31, "volume_Å3_per_atom": 17.35, "magnetic_order": "none", "dimensions_of_bonding": 3, "is_polar": false, "nearest_neighbours_Å": {"Ga–Al": 2.63, "Zr–Al": 3.09}, "neighbours": {"Zr": "9 Al (6 at 3.09 and 3 at 3.10 Å), 3 Ga at 3.10 Å and 4 Zr (1 at 3.19 and 3 at 3.25 Å)", "Ga": "6 Al at 2.63 Å and 6 Zr at 3.10 Å [icosahedron]", "Al": "2 Ga at 2.63 Å, 4 Al at 2.65 Å and 6 Zr (4 at 3.09 and 2 at 3.10 Å) [icosahedron]"}, "lowest_mixture_of_other_formulas": [{"formula": "ZrAl2", "space_group": "P6_3/mmc", "share_of_atoms": 0.5, "formation_energy_eV_per_atom": -0.607, "structure_is_from": "the Materials Project"}, {"formula": "ZrGaAl", "space_group": "Pnma", "share_of_atoms": 0.5, "formation_energy_eV_per_atom": -0.64, "structure_is_by_analogy": true}], "energy_above_that_mixture_meV_per_atom": 12}, "notes_on_the_results": {"notes": ["The states at the Fermi level are averaged over about 0.1 eV. Its bands overlap so little that this average may be what gives it most of them, so they and the Sommerfeld coefficient are only rough.", "The relaxed crystal is itself among the listed phases, one from Alexandria.", "No lower state came from starting with parallel or opposed spins.", "It has no gap, as the valence and conduction bands overlap, by at least 0.19 eV."]}, "run_times": {"relaxation_and_ground_state": ["The learned potential PET-MAD, first guess at the structure, which DFT may not use (6 atoms): 9 s on 4 vCPUs (AMD EPYC).", "r²SCAN single point, 11 runs: from 4 s (6 atoms, 7×7×7 k-mesh, light settings) to 10 s (6 atoms, 1,024 k-points) on 4 vCPUs (AMD EPYC), summing to 75 s.", "r²SCAN single point, 2 runs (12 atoms, 200 k-points, spin-polarised, light settings): 8 to 12 s each on 16 vCPUs (AMD EPYC).", "r²SCAN relaxation (6 atoms, 6×6×6 k-mesh, 5 steps): 9 s on 4 vCPUs (AMD EPYC).", "r²SCAN single point with band energies, 3 runs (6 atoms, 432 k-points): from 6 s (bands at 60 k-points) to 12 s (bands at 209 k-points) on 4 vCPUs (AMD EPYC), summing to 25 s.", "r²SCAN single point with band energies (6 atoms, 432 k-points, bands at 689 k-points): 6 s on 16 vCPUs (AMD EPYC).", "Together these used 15 vCPU-minutes."]}}